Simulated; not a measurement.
{"material": "amorphous Ba₀.₆Ga₀.₄O₁.₂ on 4H-SiC", "family": "amorphous insulators on GaN and silicon carbide", "design": {"channel": "4H-SiC", "host": "Ba", "guest": "Ga", "share": 0.4, "nitrogen": 0}, "what": "one periodic stack of amorphous Ba₀.₆Ga₀.₄O₁.₂ and 4H-SiC(0001), with two interfaces", "formula": "Ba27Ga18C120H24O66Si120", "method": "Quenched from the melt with the learned potential PET-MAD, and partly relaxed in r²SCAN with the channel's inner planes held. The barriers use this stack's line-up, HSE06 edges for the channel, and dielectric-dependent PBE0 edges for the vibrating glass. The channel is two mirrored halves, whose backs are capped with hydrogen and face each other across a gap.", "check_against_measurements": {"summary": "Barriers for holes were compared with 18 photoemission values from three groups, mostly of simple oxides on GaN. A change of insulator within one group's values was 0.63 eV off, against 1.03 eV for predicting no change, but among the metal oxides alone it was hardly better than predicting no change. Barriers for electrons failed the same check (1.6 eV off, no better than no change), and oxynitrides, the interface's own dipole and the other properties are unchecked.", "properties": {"barrier for holes": {"bar": "missed, with an error in a change of 0.63 eV, where 0.5 was allowed and predicting no change gives 1.03", "least_change_taken_as_resolved": "0.65 eV"}}, "failed": {"barrier for electrons": "an error in a change of 1.63 eV, against a bar of 0.50 and 1.60 for predicting no change"}}, "known_limit": "Against 12 measured cases on GaN and SiC, ten of this method's conduction edges were within about 0.8 eV, as often high as low. MgO's was about 3 eV too low, and that of an oxide of Al and Ti 1.5 eV too high. So a change in the barrier for electrons between insulators was no better than predicting none.", "caveats": ["By our own rule, a cell is partly crystallised if its cations' strongest Bragg peak is over half a perfect crystal's. Glassy ones have 0.15 to 0.4 of it, and some lie between.", "The hybrid's gaps of these glasses can miss those of real films by about 2 eV either way. Silica's is 9.9 eV against a measured 8.9 (Afanas'ev and Stesmans, 2000), and MgO's barriers on GaN are 2.3 eV for holes and 0.1 for electrons, against a measured 1.2 and 2.8 (Supardan and colleagues, 2019)."], "quench_ps": 13.8, "partly_crystallised": false, "strongest_bragg_peak_of_the_cations": 0.287, "barriers_ev": {"electrons": 1.0, "holes": 0.74}, "r2scan_gap_at_one_k_point_ev": 1.7, "largest_force_left_ev_angstrom": 0.131, "structure_from_learned_potential": {"lattice_angstrom": [[9.228, 5.328, 0.0], [-9.228, 5.328, 0.0], [0.0, 0.0, 50.249]], "sites_fractional": [["Si", 0.0027, 0.5041, 0.5453], ["Si", 0.1673, 0.8353, 0.5458], ["Si", 0.0003, 0.0008, 0.5369], ["Si", 0.1639, 0.3334, 0.5473], ["Si", 0.334, 0.6677, 0.5449], ["Si", 0.3342, 0.1654, 0.5472], ["Si", 0.4998, 0.5009, 0.5468], ["Si", 0.6663, 0.8302, 0.5459], ["Si", 0.4978, 0.9981, 0.5461], ["Si", 0.6679, 0.3341, 0.5447], ["Si", 0.8305, 0.6669, 0.5465], ["Si", 0.8347, 0.1695, 0.5449], ["C", 0.1673, 0.6694, 0.5327], ["C", 0.3332, 0.0002, 0.5331], ["C", 0.1682, 0.1684, 0.533], ["C", 0.3322, 0.4986, 0.5338], ["C", 0.5023, 0.8343, 0.533], ["C", 0.4991, 0.3336, 0.5338], ["C", 0.6656, 0.6655, 0.5329], ["C", 0.8319, 0.0004, 0.5329], ["C", 0.6654, 0.1646, 0.533], ["C", 0.8348, 0.5032, 0.533], ["C", 0.9993, 0.8321, 0.5331], ["C", 0.0004, 0.3353, 0.5328], ["Si", 0.167, 0.6671, 0.4953], ["Si", 0.3338, 0.0001, 0.4956], ["Si", 0.1681, 0.1681, 0.4948], ["Si", 0.3331, 0.4998, 0.4958], ["Si", 0.5002, 0.8333, 0.4955], ["Si", 0.4998, 0.3335, 0.4958], ["Si", 0.6656, 0.6655, 0.4955], ["Si", 0.8321, 0.0001, 0.4945], ["Si", 0.666, 0.1662, 0.4953], ["Si", 0.8333, 0.5005, 0.4955], ["Si", 1.0, 0.832, 0.4946], ["Si", 0.0003, 0.3343, 0.4954], ["C", 0.1667, 0.5, 0.4828], ["C", 0.3333, 0.8333, 0.4828], ["C", 0.1667, 1.0, 0.4828], ["C", 0.3333, 0.3333, 0.4828], ["C", 0.5, 0.6667, 0.4828], ["C", 0.5, 0.1667, 0.4828], ["C", 0.6667, 0.5, 0.4828], ["C", 0.8333, 0.8333, 0.4828], ["C", 0.6667, 1.0, 0.4828], ["C", 0.8333, 0.3333, 0.4828], ["C", 0.0, 0.6667, 0.4828], ["C", 0.0, 0.1667, 0.4828], ["Si", 0.1667, 0.5, 0.4451], ["Si", 0.3333, 0.8333, 0.4451], ["Si", 0.1667, 1.0, 0.4451], ["Si", 0.3333, 0.3333, 0.4451], ["Si", 0.5, 0.6667, 0.4451], ["Si", 0.5, 0.1667, 0.4451], ["Si", 0.6667, 0.5, 0.4451], ["Si", 0.8333, 0.8333, 0.4451], ["Si", 0.6667, 1.0, 0.4451], ["Si", 0.8333, 0.3333, 0.4451], ["Si", 0.0, 0.6667, 0.4451], ["Si", 0.0, 0.1667, 0.4451], ["C", 0.1667, 0.6667, 0.4326], ["C", 0.3333, 0.0, 0.4326], ["C", 0.1667, 0.1667, 0.4326], ["C", 0.3333, 0.5, 0.4326], ["C", 0.5, 0.8333, 0.4326], ["C", 0.5, 0.3333, 0.4326], ["C", 0.6667, 0.6667, 0.4326], ["C", 0.8333, 0.0, 0.4326], ["C", 0.6667, 0.1667, 0.4326], ["C", 0.8333, 0.5, 0.4326], ["C", 0.0, 0.8333, 0.4326], ["C", 0.0, 0.3333, 0.4326], ["Si", 0.1667, 0.6667, 0.395], ["Si", 0.3333, 0.0, 0.395], ["Si", 0.1667, 0.1667, 0.395], ["Si", 0.3333, 0.5, 0.395], ["Si", 0.5, 0.8333, 0.395], ["Si", 0.5, 0.3333, 0.395], ["Si", 0.6667, 0.6667, 0.395], ["Si", 0.8333, 0.0, 0.395], ["Si", 0.6667, 0.1667, 0.395], ["Si", 0.8333, 0.5, 0.395], ["Si", 0.0, 0.8333, 0.395], ["Si", 0.0, 0.3333, 0.395], ["C", 1.0, 0.5, 0.3826], ["C", 0.1667, 0.8333, 0.3826], ["C", 0.0, 0.0, 0.3826], ["C", 0.1667, 0.3333, 0.3826], ["C", 0.3333, 0.6667, 0.3826], ["C", 0.3333, 0.1667, 0.3826], ["C", 0.5, 0.5, 0.3826], ["C", 0.6667, 0.8333, 0.3826], ["C", 0.5, 1.0, 0.3826], ["C", 0.6667, 0.3333, 0.3826], ["C", 0.8333, 0.6667, 0.3826], ["C", 0.8333, 0.1667, 0.3826], ["Si", 1.0, 0.5, 0.3449], ["Si", 0.1667, 0.8333, 0.3449], ["Si", 0.0, 0.0, 0.3449], ["Si", 0.1667, 0.3333, 0.3449], ["Si", 0.3333, 0.6667, 0.3449], ["Si", 0.3333, 0.1667, 0.3449], ["Si", 0.5, 0.5, 0.3449], ["Si", 0.6667, 0.8333, 0.3449], ["Si", 0.5, 1.0, 0.3449], ["Si", 0.6667, 0.3333, 0.3449], ["Si", 0.8333, 0.6667, 0.3449], ["Si", 0.8333, 0.1667, 0.3449], ["C", 0.1667, 0.6667, 0.3324], ["C", 0.3333, 0.0, 0.3324], ["C", 0.1667, 0.1667, 0.3324], ["C", 0.3333, 0.5, 0.3324], ["C", 0.5, 0.8333, 0.3324], ["C", 0.5, 0.3333, 0.3324], ["C", 0.6667, 0.6667, 0.3324], ["C", 0.8333, 0.0, 0.3324], ["C", 0.6667, 0.1667, 0.3324], ["C", 0.8333, 0.5, 0.3324], ["C", 0.0, 0.8333, 0.3324], ["C", 0.0, 0.3333, 0.3324], ["H", 0.1667, 0.6667, 0.3111], ["H", 0.3333, 0.0, 0.3111], ["H", 0.1667, 0.1667, 0.3111], ["H", 0.3333, 0.5, 0.3111], ["H", 0.5, 0.8333, 0.3111], ["H", 0.5, 0.3333, 0.3111], ["H", 0.6667, 0.6667, 0.3111], ["H", 0.8333, 0.0, 0.3111], ["H", 0.6667, 0.1667, 0.3111], ["H", 0.8333, 0.5, 0.3111], ["H", 0.0, 0.8333, 0.3111], ["H", 0.0, 0.3333, 0.3111], ["Si", 0.0005, 0.5044, 0.0002], ["Si", 0.1698, 0.8373, 0.9995], ["Si", 0.0001, 0.0022, 0.0069], ["Si", 0.1684, 0.3382, 0.9987], ["Si", 0.334, 0.6711, 0.0014], ["Si", 0.3369, 0.1682, 0.9982], ["Si", 0.5005, 0.5007, 0.9996], ["Si", 0.6635, 0.8322, 0.9979], ["Si", 0.5023, 0.0027, 0.9996], ["Si", 0.667, 0.3361, 0.0014], ["Si", 0.8295, 0.667, 0.9999], ["Si", 0.8344, 0.1708, 0.9992], ["C", 0.1665, 0.6705, 0.0129], ["C", 0.3347, 0.0018, 0.0119], ["C", 0.1684, 0.1702, 0.0115], ["C", 0.3337, 0.5014, 0.0125], ["C", 0.5017, 0.8368, 0.0125], ["C", 0.4989, 0.3347, 0.0126], ["C", 0.6656, 0.6679, 0.0121], ["C", 0.8323, 0.0016, 0.0117], ["C", 0.6683, 0.1681, 0.0129], ["C", 0.8341, 0.5037, 0.013], ["C", 0.0003, 0.8343, 0.0122], ["C", 0.0016, 0.336, 0.0116], ["Si", 0.1668, 0.6675, 0.0503], ["Si", 0.3341, 0.0003, 0.0497], ["Si", 0.1678, 0.1682, 0.0504], ["Si", 0.3334, 0.5002, 0.05], ["Si", 0.5004, 0.834, 0.05], ["Si", 0.4998, 0.3335, 0.05], ["Si", 0.6658, 0.6663, 0.0498], ["Si", 0.8322, 0.0002, 0.0504], ["Si", 0.6668, 0.1668, 0.0502], ["Si", 0.8332, 0.5005, 0.0503], ["Si", 0.0001, 0.8327, 0.0507], ["Si", 0.0004, 0.3342, 0.0497], ["C", 0.1667, 0.5, 0.0625], ["C", 0.3333, 0.8333, 0.0625], ["C", 0.1667, 1.0, 0.0625], ["C", 0.3333, 0.3333, 0.0625], ["C", 0.5, 0.6667, 0.0625], ["C", 0.5, 0.1667, 0.0625], ["C", 0.6667, 0.5, 0.0625], ["C", 0.8333, 0.8333, 0.0625], ["C", 0.6667, 1.0, 0.0625], ["C", 0.8333, 0.3333, 0.0625], ["C", 0.0, 0.6667, 0.0625], ["C", 0.0, 0.1667, 0.0625], ["Si", 0.1667, 0.5, 0.1002], ["Si", 0.3333, 0.8333, 0.1002], ["Si", 0.1667, 1.0, 0.1002], ["Si", 0.3333, 0.3333, 0.1002], ["Si", 0.5, 0.6667, 0.1002], ["Si", 0.5, 0.1667, 0.1002], ["Si", 0.6667, 0.5, 0.1002], ["Si", 0.8333, 0.8333, 0.1002], ["Si", 0.6667, 1.0, 0.1002], ["Si", 0.8333, 0.3333, 0.1002], ["Si", 0.0, 0.6667, 0.1002], ["Si", 0.0, 0.1667, 0.1002], ["C", 0.1667, 0.6667, 0.1128], ["C", 0.3333, 0.0, 0.1128], ["C", 0.1667, 0.1667, 0.1128], ["C", 0.3333, 0.5, 0.1128], ["C", 0.5, 0.8333, 0.1128], ["C", 0.5, 0.3333, 0.1128], ["C", 0.6667, 0.6667, 0.1128], ["C", 0.8333, 0.0, 0.1128], ["C", 0.6667, 0.1667, 0.1128], ["C", 0.8333, 0.5, 0.1128], ["C", 0.0, 0.8333, 0.1128], ["C", 0.0, 0.3333, 0.1128], ["Si", 0.1667, 0.6667, 0.1503], ["Si", 0.3333, 0.0, 0.1503], ["Si", 0.1667, 0.1667, 0.1503], ["Si", 0.3333, 0.5, 0.1503], ["Si", 0.5, 0.8333, 0.1503], ["Si", 0.5, 0.3333, 0.1503], ["Si", 0.6667, 0.6667, 0.1503], ["Si", 0.8333, 0.0, 0.1503], ["Si", 0.6667, 0.1667, 0.1503], ["Si", 0.8333, 0.5, 0.1503], ["Si", 0.0, 0.8333, 0.1503], ["Si", 0.0, 0.3333, 0.1503], ["C", 1.0, 0.5, 0.1627], ["C", 0.1667, 0.8333, 0.1627], ["C", 0.0, 0.0, 0.1627], ["C", 0.1667, 0.3333, 0.1627], ["C", 0.3333, 0.6667, 0.1627], ["C", 0.3333, 0.1667, 0.1627], ["C", 0.5, 0.5, 0.1627], ["C", 0.6667, 0.8333, 0.1627], ["C", 0.5, 1.0, 0.1627], ["C", 0.6667, 0.3333, 0.1627], ["C", 0.8333, 0.6667, 0.1627], ["C", 0.8333, 0.1667, 0.1627], ["Si", 1.0, 0.5, 0.2004], ["Si", 0.1667, 0.8333, 0.2004], ["Si", 0.0, 0.0, 0.2004], ["Si", 0.1667, 0.3333, 0.2004], ["Si", 0.3333, 0.6667, 0.2004], ["Si", 0.3333, 0.1667, 0.2004], ["Si", 0.5, 0.5, 0.2004], ["Si", 0.6667, 0.8333, 0.2004], ["Si", 0.5, 1.0, 0.2004], ["Si", 0.6667, 0.3333, 0.2004], ["Si", 0.8333, 0.6667, 0.2004], ["Si", 0.8333, 0.1667, 0.2004], ["C", 0.1667, 0.6667, 0.213], ["C", 0.3333, 0.0, 0.213], ["C", 0.1667, 0.1667, 0.213], ["C", 0.3333, 0.5, 0.213], ["C", 0.5, 0.8333, 0.213], ["C", 0.5, 0.3333, 0.213], ["C", 0.6667, 0.6667, 0.213], ["C", 0.8333, 0.0, 0.213], ["C", 0.6667, 0.1667, 0.213], ["C", 0.8333, 0.5, 0.213], ["C", 0.0, 0.8333, 0.213], ["C", 0.0, 0.3333, 0.213], ["H", 0.1667, 0.6667, 0.2343], ["H", 0.3333, 0.0, 0.2343], ["H", 0.1667, 0.1667, 0.2343], ["H", 0.3333, 0.5, 0.2343], ["H", 0.5, 0.8333, 0.2343], ["H", 0.5, 0.3333, 0.2343], ["H", 0.6667, 0.6667, 0.2343], ["H", 0.8333, 0.0, 0.2343], ["H", 0.6667, 0.1667, 0.2343], ["H", 0.8333, 0.5, 0.2343], ["H", 0.0, 0.8333, 0.2343], ["H", 0.0, 0.3333, 0.2343], ["O", 0.3417, 0.4401, 0.7503], ["O", 0.7065, 0.2447, 0.9197], ["Ga", 0.7344, 0.3944, 0.8229], ["O", 0.8893, 0.539, 0.6843], ["Ba", 0.6747, 0.4753, 0.9267], ["O", 0.0019, 0.5169, 0.9679], ["Ba", 0.8482, 0.3972, 0.7648], ["Ga", 0.1791, 0.2883, 0.6673], ["Ga", 0.4785, 0.8719, 0.8638], ["O", 0.9867, 0.2429, 0.6698], ["Ga", 0.7074, 0.0074, 0.7459], ["Ba", 0.9774, 0.6368, 0.6282], ["O", 0.6275, 0.8741, 0.7723], ["O", 0.6815, 0.832, 0.578], ["O", 0.2568, 0.7887, 0.8009], ["Ga", 0.8413, 0.6461, 0.7065], ["Ba", 0.6092, 0.5624, 0.78], ["O", 0.0853, 0.6425, 0.7443], ["O", 0.3726, 0.6552, 0.8622], ["Ba", 0.0666, 0.8011, 0.7845], ["O", 0.3023, 0.3466, 0.8825], ["Ba", 0.3471, 0.8257, 0.9285], ["O", 0.2383, 0.7703, 0.6926], ["O", 0.4965, 0.1957, 0.7029], ["O", 0.6807, 0.3315, 0.5768], ["O", 0.0054, 0.8342, 0.7148], ["Ba", 0.0041, 0.3766, 0.9241], ["O", 0.3084, 0.959, 0.7406], ["O", 0.8191, 0.3375, 0.6266], ["O", 0.3596, 0.561, 0.8037], ["Ba", 0.3533, 0.7104, 0.7615], ["Ga", 0.488, 0.6708, 0.8307], ["O", 0.298, 0.4906, 0.6721], ["O", 0.495, 0.5011, 0.9666], ["Ga", 0.4997, 0.0685, 0.7264], ["O", 0.8809, 0.5789, 0.8102], ["O", 0.5901, 0.5798, 0.8324], ["O", 0.7013, 0.405, 0.8588], ["O", 0.1555, 0.3187, 0.5789], ["Ba", 0.3016, 0.5047, 0.6156], ["O", 0.1635, 0.8351, 0.5785], ["O", 0.5108, 0.0125, 0.9667], ["O", 0.1591, 0.8322, 0.9668], ["O", 0.2017, 0.188, 0.695], ["O", 0.333, 0.6775, 0.5771], ["Ba", 0.2863, 0.0216, 0.6691], ["Ba", 0.0906, 0.4875, 0.7011], ["O", 0.2108, 0.2121, 0.7926], ["Ba", 0.4515, 0.7848, 0.6705], ["O", 0.5782, 0.3245, 0.8002], ["Ba", 0.6704, 0.0085, 0.6157], ["Ba", 0.1117, 0.5352, 0.8299], ["Ga", 0.0889, 0.2338, 0.8745], ["O", 0.0057, 0.1331, 0.907], ["O", 0.6994, 0.5641, 0.6265], ["Ga", 0.3459, 0.521, 0.9533], ["Ga", 0.3164, 0.825, 0.5944], ["O", 0.5593, 0.9102, 0.8972], ["Ba", 0.1744, 0.1326, 0.7434], ["Ba", 0.7276, 0.1897, 0.8712], ["O", 0.9027, 0.0852, 0.7414], ["Ba", 0.0775, 0.0652, 0.6039], ["O", 0.3325, 0.6696, 0.969], ["Ba", 0.2336, 0.1625, 0.9238], ["Ba", 0.7986, 0.668, 0.8606], ["O", 0.8368, 0.1723, 0.5775], ["Ba", 0.4811, 0.4332, 0.7065], ["Ga", 0.8455, 0.3397, 0.592], ["O", 0.9296, 0.8646, 0.6429], ["O", 0.3115, 0.5553, 0.9197], ["Ga", 0.6689, 0.6678, 0.5978], ["O", 0.6081, 0.7459, 0.6292], ["O", 0.0208, 0.3595, 0.8718], ["O", 0.3242, 0.16, 0.5789], ["O", 0.2491, 0.237, 0.6375], ["O", 0.4388, 0.0148, 0.8555], ["O", 0.3322, 0.1658, 0.9667], ["Ba", 0.5174, 0.0306, 0.8027], ["O", 0.0743, 0.1188, 0.8471], ["O", 0.8321, 0.6823, 0.5787], ["Ga", 0.6681, 0.1775, 0.9527], ["O", 0.594, 0.9638, 0.713], ["O", 0.8286, 0.1717, 0.9667], ["O", 0.9699, 0.6458, 0.9171], ["O", 0.7101, 0.6912, 0.6858], ["Ga", 0.1571, 0.8002, 0.722], ["Ba", 0.3698, 0.2506, 0.8371], ["O", 0.8368, 0.6711, 0.9674], ["O", 0.1812, 0.3492, 0.9658], ["Ga", 0.2418, 0.3915, 0.7827], ["O", 0.2793, 0.7612, 0.6278], ["O", 0.5091, 0.5137, 0.5797], ["O", 0.7315, 0.5519, 0.7356], ["O", 0.797, 0.26, 0.8184], ["O", 0.6643, 0.8351, 0.9665], ["O", 0.522, 0.074, 0.6467], ["O", 0.0009, 0.5021, 0.578], ["Ba", 0.7568, 0.8948, 0.9212], ["O", 0.592, 0.8705, 0.835], ["Ga", 0.742, 0.7174, 0.6497], ["Ba", 0.9269, 0.1206, 0.8068], ["Ba", 0.9024, 0.9918, 0.6928], ["O", 0.0701, 0.3889, 0.7852], ["O", 0.6005, 0.6251, 0.8971], ["Ga", 0.9966, 0.6735, 0.9519], ["Ga", 0.4082, 0.5475, 0.8889], ["Ba", 0.5159, 0.2853, 0.6166], ["Ba", 0.7361, 0.2541, 0.6743], ["O", 0.6669, 0.3327, 0.9693], ["O", 0.6395, 0.141, 0.7532], ["O", 0.4838, 0.9847, 0.579]]}, "structure_after_r2scan": {"lattice_angstrom": [[9.228, 5.328, 0.0], [-9.228, 5.328, 0.0], [0.0, 0.0, 50.249]], "sites_fractional": [["Si", 0.0017, 0.5016, 0.5454], ["Si", 0.1676, 0.8335, 0.5459], ["Si", 0.9998, 0.9993, 0.537], ["Si", 0.1628, 0.3307, 0.5471], ["Si", 0.3333, 0.6656, 0.545], ["Si", 0.3335, 0.1635, 0.547], ["Si", 0.5001, 0.5, 0.547], ["Si", 0.6654, 0.8284, 0.546], ["Si", 0.4971, 0.9964, 0.546], ["Si", 0.6683, 0.3327, 0.545], ["Si", 0.8304, 0.6661, 0.5466], ["Si", 0.8336, 0.1667, 0.5447], ["C", 0.1668, 0.6673, 0.5328], ["C", 0.3328, 0.9988, 0.533], ["C", 0.1676, 0.1666, 0.5329], ["C", 0.3319, 0.497, 0.5339], ["C", 0.5015, 0.8326, 0.533], ["C", 0.4996, 0.3326, 0.5341], ["C", 0.6654, 0.6644, 0.5329], ["C", 0.8314, 0.9983, 0.5328], ["C", 0.6648, 0.1633, 0.5329], ["C", 0.8345, 0.5021, 0.5331], ["C", 0.9995, 0.8312, 0.5331], ["C", 0.9996, 0.3333, 0.5328], ["Si", 0.1669, 0.6668, 0.4955], ["Si", 0.3338, 0.9997, 0.4957], ["Si", 0.1677, 0.1676, 0.4947], ["Si", 0.333, 0.4995, 0.496], ["Si", 0.5001, 0.8328, 0.4956], ["Si", 0.5001, 0.3332, 0.4961], ["Si", 0.6654, 0.6651, 0.4956], ["Si", 0.832, 0.9997, 0.4945], ["Si", 0.6658, 0.166, 0.4955], ["Si", 0.8331, 0.5003, 0.4957], ["Si", 0.0001, 0.832, 0.4946], ["Si", 0.0001, 0.3341, 0.4955], ["C", 0.1667, 0.5, 0.4828], ["C", 0.3333, 0.8333, 0.4828], ["C", 0.1667, 1.0, 0.4828], ["C", 0.3333, 0.3333, 0.4828], ["C", 0.5, 0.6667, 0.4828], ["C", 0.5, 0.1667, 0.4828], ["C", 0.6667, 0.5, 0.4828], ["C", 0.8333, 0.8333, 0.4828], ["C", 0.6667, 1.0, 0.4828], ["C", 0.8333, 0.3333, 0.4828], ["C", 0.0, 0.6667, 0.4828], ["C", 0.0, 0.1667, 0.4828], ["Si", 0.1667, 0.5, 0.4451], ["Si", 0.3333, 0.8333, 0.4451], ["Si", 0.1667, 1.0, 0.4451], ["Si", 0.3333, 0.3333, 0.4451], ["Si", 0.5, 0.6667, 0.4451], ["Si", 0.5, 0.1667, 0.4451], ["Si", 0.6667, 0.5, 0.4451], ["Si", 0.8333, 0.8333, 0.4451], ["Si", 0.6667, 1.0, 0.4451], ["Si", 0.8333, 0.3333, 0.4451], ["Si", 0.0, 0.6667, 0.4451], ["Si", 0.0, 0.1667, 0.4451], ["C", 0.1667, 0.6667, 0.4326], ["C", 0.3333, 0.0, 0.4326], ["C", 0.1667, 0.1667, 0.4326], ["C", 0.3333, 0.5, 0.4326], ["C", 0.5, 0.8333, 0.4326], ["C", 0.5, 0.3333, 0.4326], ["C", 0.6667, 0.6667, 0.4326], ["C", 0.8333, 0.0, 0.4326], ["C", 0.6667, 0.1667, 0.4326], ["C", 0.8333, 0.5, 0.4326], ["C", 0.0, 0.8333, 0.4326], ["C", 0.0, 0.3333, 0.4326], ["Si", 0.1667, 0.6667, 0.395], ["Si", 0.3333, 0.0, 0.395], ["Si", 0.1667, 0.1667, 0.395], ["Si", 0.3333, 0.5, 0.395], ["Si", 0.5, 0.8333, 0.395], ["Si", 0.5, 0.3333, 0.395], ["Si", 0.6667, 0.6667, 0.395], ["Si", 0.8333, 0.0, 0.395], ["Si", 0.6667, 0.1667, 0.395], ["Si", 0.8333, 0.5, 0.395], ["Si", 0.0, 0.8333, 0.395], ["Si", 0.0, 0.3333, 0.395], ["C", 1.0, 0.5, 0.3826], ["C", 0.1667, 0.8333, 0.3826], ["C", 0.0, 0.0, 0.3826], ["C", 0.1667, 0.3333, 0.3826], ["C", 0.3333, 0.6667, 0.3826], ["C", 0.3333, 0.1667, 0.3826], ["C", 0.5, 0.5, 0.3826], ["C", 0.6667, 0.8333, 0.3826], ["C", 0.5, 1.0, 0.3826], ["C", 0.6667, 0.3333, 0.3826], ["C", 0.8333, 0.6667, 0.3826], ["C", 0.8333, 0.1667, 0.3826], ["Si", 1.0, 0.5, 0.3449], ["Si", 0.1667, 0.8333, 0.3449], ["Si", 0.0, 0.0, 0.3449], ["Si", 0.1667, 0.3333, 0.3449], ["Si", 0.3333, 0.6667, 0.3449], ["Si", 0.3333, 0.1667, 0.3449], ["Si", 0.5, 0.5, 0.3449], ["Si", 0.6667, 0.8333, 0.3449], ["Si", 0.5, 1.0, 0.3449], ["Si", 0.6667, 0.3333, 0.3449], ["Si", 0.8333, 0.6667, 0.3449], ["Si", 0.8333, 0.1667, 0.3449], ["C", 0.1667, 0.6667, 0.3324], ["C", 0.3333, 0.0, 0.3324], ["C", 0.1667, 0.1667, 0.3324], ["C", 0.3333, 0.5, 0.3324], ["C", 0.5, 0.8333, 0.3324], ["C", 0.5, 0.3333, 0.3324], ["C", 0.6667, 0.6667, 0.3324], ["C", 0.8333, 0.0, 0.3324], ["C", 0.6667, 0.1667, 0.3324], ["C", 0.8333, 0.5, 0.3324], ["C", 0.0, 0.8333, 0.3324], ["C", 0.0, 0.3333, 0.3324], ["H", 0.1667, 0.6667, 0.3111], ["H", 0.3333, 0.0, 0.3111], ["H", 0.1667, 0.1667, 0.3111], ["H", 0.3333, 0.5, 0.3111], ["H", 0.5, 0.8333, 0.3111], ["H", 0.5, 0.3333, 0.3111], ["H", 0.6667, 0.6667, 0.3111], ["H", 0.8333, 0.0, 0.3111], ["H", 0.6667, 0.1667, 0.3111], ["H", 0.8333, 0.5, 0.3111], ["H", 0.0, 0.8333, 0.3111], ["H", 0.0, 0.3333, 0.3111], ["Si", 0.9992, 0.5033, 0.9992], ["Si", 0.1687, 0.8358, 0.9988], ["Si", 0.9993, 0.0009, 0.0069], ["Si", 0.1667, 0.3363, 0.9995], ["Si", 0.3332, 0.6676, 0.0009], ["Si", 0.3352, 0.1679, 0.9976], ["Si", 0.5007, 0.4995, 0.9997], ["Si", 0.6631, 0.8319, 0.9977], ["Si", 0.5001, 0.9999, 0.9999], ["Si", 0.6662, 0.3325, 0.0012], ["Si", 0.8278, 0.6652, 0.9998], ["Si", 0.8345, 0.169, 0.0001], ["C", 0.166, 0.669, 0.0122], ["C", 0.3331, 0.001, 0.0116], ["C", 0.1676, 0.1687, 0.0119], ["C", 0.3337, 0.4998, 0.0127], ["C", 0.4999, 0.8342, 0.0124], ["C", 0.499, 0.3332, 0.0123], ["C", 0.665, 0.6675, 0.0121], ["C", 0.8316, 0.9998, 0.0122], ["C", 0.667, 0.1654, 0.0132], ["C", 0.8331, 0.5017, 0.0127], ["C", 0.9995, 0.8329, 0.0121], ["C", 0.0006, 0.3361, 0.0119], ["Si", 0.1668, 0.6673, 0.0498], ["Si", 0.3336, 1.0, 0.0495], ["Si", 0.1676, 0.1677, 0.0504], ["Si", 0.3335, 0.5001, 0.05], ["Si", 0.5, 0.8332, 0.0498], ["Si", 0.4997, 0.3331, 0.0497], ["Si", 0.6656, 0.6662, 0.0496], ["Si", 0.8321, 0.9996, 0.0505], ["Si", 0.6665, 0.1663, 0.0502], ["Si", 0.833, 0.5, 0.05], ["Si", 1.0, 0.8325, 0.0506], ["Si", 0.0002, 0.3347, 0.0497], ["C", 0.1667, 0.5, 0.0625], ["C", 0.3333, 0.8333, 0.0625], ["C", 0.1667, 1.0, 0.0625], ["C", 0.3333, 0.3333, 0.0625], ["C", 0.5, 0.6667, 0.0625], ["C", 0.5, 0.1667, 0.0625], ["C", 0.6667, 0.5, 0.0625], ["C", 0.8333, 0.8333, 0.0625], ["C", 0.6667, 1.0, 0.0625], ["C", 0.8333, 0.3333, 0.0625], ["C", 0.0, 0.6667, 0.0625], ["C", 0.0, 0.1667, 0.0625], ["Si", 0.1667, 0.5, 0.1002], ["Si", 0.3333, 0.8333, 0.1002], ["Si", 0.1667, 1.0, 0.1002], ["Si", 0.3333, 0.3333, 0.1002], ["Si", 0.5, 0.6667, 0.1002], ["Si", 0.5, 0.1667, 0.1002], ["Si", 0.6667, 0.5, 0.1002], ["Si", 0.8333, 0.8333, 0.1002], ["Si", 0.6667, 1.0, 0.1002], ["Si", 0.8333, 0.3333, 0.1002], ["Si", 0.0, 0.6667, 0.1002], ["Si", 0.0, 0.1667, 0.1002], ["C", 0.1667, 0.6667, 0.1128], ["C", 0.3333, 0.0, 0.1128], ["C", 0.1667, 0.1667, 0.1128], ["C", 0.3333, 0.5, 0.1128], ["C", 0.5, 0.8333, 0.1128], ["C", 0.5, 0.3333, 0.1128], ["C", 0.6667, 0.6667, 0.1128], ["C", 0.8333, 0.0, 0.1128], ["C", 0.6667, 0.1667, 0.1128], ["C", 0.8333, 0.5, 0.1128], ["C", 0.0, 0.8333, 0.1128], ["C", 0.0, 0.3333, 0.1128], ["Si", 0.1667, 0.6667, 0.1503], ["Si", 0.3333, 0.0, 0.1503], ["Si", 0.1667, 0.1667, 0.1503], ["Si", 0.3333, 0.5, 0.1503], ["Si", 0.5, 0.8333, 0.1503], ["Si", 0.5, 0.3333, 0.1503], ["Si", 0.6667, 0.6667, 0.1503], ["Si", 0.8333, 0.0, 0.1503], ["Si", 0.6667, 0.1667, 0.1503], ["Si", 0.8333, 0.5, 0.1503], ["Si", 0.0, 0.8333, 0.1503], ["Si", 0.0, 0.3333, 0.1503], ["C", 1.0, 0.5, 0.1627], ["C", 0.1667, 0.8333, 0.1627], ["C", 0.0, 0.0, 0.1627], ["C", 0.1667, 0.3333, 0.1627], ["C", 0.3333, 0.6667, 0.1627], ["C", 0.3333, 0.1667, 0.1627], ["C", 0.5, 0.5, 0.1627], ["C", 0.6667, 0.8333, 0.1627], ["C", 0.5, 1.0, 0.1627], ["C", 0.6667, 0.3333, 0.1627], ["C", 0.8333, 0.6667, 0.1627], ["C", 0.8333, 0.1667, 0.1627], ["Si", 1.0, 0.5, 0.2004], ["Si", 0.1667, 0.8333, 0.2004], ["Si", 0.0, 0.0, 0.2004], ["Si", 0.1667, 0.3333, 0.2004], ["Si", 0.3333, 0.6667, 0.2004], ["Si", 0.3333, 0.1667, 0.2004], ["Si", 0.5, 0.5, 0.2004], ["Si", 0.6667, 0.8333, 0.2004], ["Si", 0.5, 1.0, 0.2004], ["Si", 0.6667, 0.3333, 0.2004], ["Si", 0.8333, 0.6667, 0.2004], ["Si", 0.8333, 0.1667, 0.2004], ["C", 0.1667, 0.6667, 0.213], ["C", 0.3333, 0.0, 0.213], ["C", 0.1667, 0.1667, 0.213], ["C", 0.3333, 0.5, 0.213], ["C", 0.5, 0.8333, 0.213], ["C", 0.5, 0.3333, 0.213], ["C", 0.6667, 0.6667, 0.213], ["C", 0.8333, 0.0, 0.213], ["C", 0.6667, 0.1667, 0.213], ["C", 0.8333, 0.5, 0.213], ["C", 0.0, 0.8333, 0.213], ["C", 0.0, 0.3333, 0.213], ["H", 0.1667, 0.6667, 0.2343], ["H", 0.3333, 0.0, 0.2343], ["H", 0.1667, 0.1667, 0.2343], ["H", 0.3333, 0.5, 0.2343], ["H", 0.5, 0.8333, 0.2343], ["H", 0.5, 0.3333, 0.2343], ["H", 0.6667, 0.6667, 0.2343], ["H", 0.8333, 0.0, 0.2343], ["H", 0.6667, 0.1667, 0.2343], ["H", 0.8333, 0.5, 0.2343], ["H", 0.0, 0.8333, 0.2343], ["H", 0.0, 0.3333, 0.2343], ["O", 0.3487, 0.3888, 0.7545], ["O", 0.7041, 0.2205, 0.9196], ["Ga", 0.7247, 0.3419, 0.8232], ["O", 0.889, 0.5268, 0.6823], ["Ba", 0.6604, 0.4453, 0.9269], ["O", 0.9985, 0.5157, 0.9665], ["Ba", 0.8709, 0.3483, 0.7658], ["Ga", 0.1792, 0.2677, 0.6677], ["Ga", 0.4606, 0.8329, 0.8651], ["O", 0.986, 0.2222, 0.6707], ["Ga", 0.7002, 0.9715, 0.7461], ["Ba", 0.9793, 0.6258, 0.6271], ["O", 0.6062, 0.8351, 0.7713], ["O", 0.6795, 0.8292, 0.5782], ["O", 0.2407, 0.7354, 0.8019], ["Ga", 0.8438, 0.6275, 0.7066], ["Ba", 0.6168, 0.5153, 0.7815], ["O", 0.088, 0.6058, 0.7439], ["O", 0.3807, 0.6193, 0.8615], ["Ba", 0.0481, 0.7479, 0.7846], ["O", 0.2954, 0.3058, 0.885], ["Ba", 0.3721, 0.8197, 0.9283], ["O", 0.247, 0.752, 0.6933], ["O", 0.4872, 0.1612, 0.704], ["O", 0.6832, 0.3294, 0.5772], ["O", 0.0114, 0.8093, 0.7172], ["Ba", 0.0041, 0.3431, 0.9265], ["O", 0.3133, 0.9227, 0.7433], ["O", 0.8298, 0.3277, 0.6268], ["O", 0.3753, 0.5087, 0.8082], ["Ba", 0.3375, 0.6471, 0.7643], ["Ga", 0.5103, 0.6592, 0.8302], ["O", 0.3002, 0.4705, 0.6728], ["O", 0.4968, 0.4991, 0.9668], ["Ga", 0.4975, 0.0345, 0.7265], ["O", 0.8737, 0.5161, 0.8081], ["O", 0.6745, 0.6531, 0.8265], ["O", 0.6993, 0.3628, 0.8589], ["O", 0.1528, 0.3126, 0.5787], ["Ba", 0.2972, 0.4924, 0.6147], ["O", 0.1637, 0.8319, 0.5786], ["O", 0.507, 0.007, 0.967], ["O", 0.1565, 0.8315, 0.9657], ["O", 0.2012, 0.1658, 0.6953], ["O", 0.332, 0.6732, 0.5773], ["Ba", 0.2794, 0.9922, 0.6679], ["Ba", 0.0847, 0.4696, 0.698], ["O", 0.2002, 0.1494, 0.7953], ["Ba", 0.4593, 0.7555, 0.672], ["O", 0.5519, 0.2738, 0.8054], ["Ba", 0.6635, 0.0032, 0.6159], ["Ba", 0.1181, 0.4953, 0.8317], ["Ga", 0.0846, 0.1968, 0.8779], ["O", 0.0071, 0.0989, 0.9108], ["O", 0.7012, 0.5567, 0.6262], ["Ga", 0.3409, 0.5049, 0.9533], ["Ga", 0.3166, 0.8209, 0.5944], ["O", 0.5692, 0.8768, 0.8961], ["Ba", 0.1781, 0.0956, 0.744], ["Ba", 0.7274, 0.147, 0.8717], ["O", 0.8976, 0.0583, 0.7437], ["Ba", 0.0746, 0.0548, 0.6034], ["O", 0.3318, 0.6589, 0.9685], ["Ba", 0.2167, 0.0784, 0.9232], ["Ba", 0.8134, 0.6287, 0.8622], ["O", 0.8341, 0.1645, 0.5774], ["Ba", 0.4813, 0.4034, 0.7081], ["Ga", 0.8462, 0.3316, 0.5919], ["O", 0.944, 0.8498, 0.6446], ["O", 0.3133, 0.5386, 0.9192], ["Ga", 0.6717, 0.6668, 0.5982], ["O", 0.6264, 0.7502, 0.6303], ["O", 0.0147, 0.3213, 0.8747], ["O", 0.3204, 0.1563, 0.5787], ["O", 0.245, 0.2242, 0.6368], ["O", 0.3865, 0.9544, 0.8643], ["O", 0.3273, 0.1685, 0.966], ["Ba", 0.4999, 0.993, 0.799], ["O", 0.0573, 0.0735, 0.851], ["O", 0.8336, 0.6835, 0.5788], ["Ga", 0.6703, 0.165, 0.9533], ["O", 0.5987, 0.9393, 0.7121], ["O", 0.832, 0.1687, 0.9677], ["O", 0.9514, 0.6666, 0.9163], ["O", 0.7135, 0.6772, 0.6865], ["Ga", 0.1636, 0.7724, 0.7233], ["Ba", 0.3422, 0.169, 0.8416], ["O", 0.8331, 0.6691, 0.9673], ["O", 0.1756, 0.3448, 0.9669], ["Ga", 0.2513, 0.3377, 0.7874], ["O", 0.2859, 0.7593, 0.6281], ["O", 0.5096, 0.513, 0.5799], ["O", 0.7334, 0.5246, 0.7349], ["O", 0.7818, 0.2044, 0.8175], ["O", 0.6655, 0.8391, 0.9661], ["O", 0.5206, 0.0804, 0.6453], ["O", 0.0001, 0.4973, 0.5781], ["Ba", 0.7607, 0.8462, 0.9212], ["O", 0.5664, 0.8547, 0.8344], ["Ga", 0.7525, 0.7071, 0.6504], ["Ba", 0.9131, 0.0624, 0.8086], ["Ba", 0.9056, 0.9746, 0.694], ["O", 0.0848, 0.3476, 0.7889], ["O", 0.5951, 0.5841, 0.895], ["Ga", 0.9914, 0.6724, 0.9509], ["Ga", 0.4015, 0.5094, 0.8891], ["Ba", 0.5111, 0.2804, 0.6161], ["Ba", 0.731, 0.2392, 0.6743], ["O", 0.6673, 0.3215, 0.9692], ["O", 0.6378, 0.1111, 0.7533], ["O", 0.4825, 0.9822, 0.5789]]}, "definitions": "The barrier for holes is the channel's valence edge less the insulator's, and that for electrons is the insulator's conduction edge less the channel's. By our own rule, the glass's valence edge passes over one filled level for every 20 anions, which in oxides usually puts it 0.2 to 0.7 eV under the highest, and with nitrogen can put it further. Its conduction edge passes over up to as many empty levels that are spread over fewer than ten atoms.", "run_times": ["r²SCAN and HSE06 on the channel's crystal (8 atoms): 8 s on 16 vCPUs (Intel Xeon).", "melt, quench and vibrations of the glass with PET-MAD, 6 runs (99 atoms): 1,330 to 1,946 s each on 4 vCPUs (AMD EPYC).", "r²SCAN relaxation of the glass in the DFT code, 6 runs (99 atoms): 360 to 731 s each on 16 vCPUs (Intel Xeon).", "levels of the glass in the DFT code, once with HSE06 and twice with dielectric-dependent PBE0, 6 runs (99 atoms): 467 to 1,939 s each on 16 vCPUs (Intel Xeon).", "melt and quench of the insulator on the channel with PET-MAD, 10 runs (279 atoms): 958 to 2,612 s each on 16 vCPUs (AMD EPYC).", "r²SCAN relaxation of the stack in the DFT code, 10 runs (375 atoms): 363 to 871 s each on 16 vCPUs (Intel Xeon)."]}